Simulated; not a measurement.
{"formula": "CoNi", "space_group": "P-3m1", "property": "plasma frequency and Fermi velocity", "method": {"name": "r²SCAN", "program": "The DFT code and BoltzTraP2 26.3.1", "known_error": "In our tests on 28 metals, its plasma frequencies missed the measured ones by 13% in the median and were mostly too high, most of all in the magnets Fe and FeSn, at 1.7 and 2.6 times the measured."}, "notes": ["BoltzTraP2 interpolated the bands from 518 irreducible k-points. The sums over the Fermi surface are at 300 K, without spin–orbit coupling. The plasma frequency is Drude's, unscreened. All electrons are taken to have one mean free path λ, which isn't calculated. Correlations that make electrons heavier are left out.", "These are the figures of the magnetic order that is given, and can change much with that order.", "The remaining notes are on the crystal's structure and ground state.", "r²SCAN puts the magnetic metals Cr, Fe and Co too low in energy beside many of their compounds, so one that has been made can seem unstable, most of all where that element is among its competing phases.", "r²SCAN can give a metal moments that are too large, or that the real one lacks, and can choose the wrong order."], "values": {"plasma_frequency_eV": 6.92, "rms_fermi_velocity_1e5_m_per_s": 5.21, "resistivity_times_mean_free_path_1e-16_ohm_m2": 6.79, "lowest_plasma_frequency_eV": 6.38, "highest_plasma_frequency_eV": 7.17, "resistivity_times_mean_free_path_along_best_axis_1e-16_ohm_m2": 5.77, "resistivity_times_mean_free_path_along_worst_axis_1e-16_ohm_m2": 10.4, "spin_polarisation_of_current_percent": 55}, "structure": {"cell": {"a": 2.467, "c": 8.044}, "sites": [["Co", "2d", "1/3", "2/3", 0.122], ["Ni", "2d", "1/3", "2/3", 0.6268]], "relaxed_in": "r²SCAN", "starting_structure": "a calculated one from the Alexandria database"}, "ground_state": {"method": "r²SCAN", "program": "dft", "energy_above_hull_meV_per_atom": 22, "magnetic_order": "ferromagnetic"}, "notes_on_the_results": {"notes": ["The plasma frequency is 7.17 eV in the ab plane and 6.38 along c, with a root mean square of 6.92.", "The resistivity times λ is 5.77 × 10⁻¹⁶ Ω m² in the ab plane and 10.4 along c, with a harmonic mean of 6.79.", "The mean plasma frequency is 6.09 eV for the majority spin and 3.28 eV for the minority spin, which add in squares. In these sums the two spins have 0.13 and 0.58 states per eV and atom, with root-mean-square velocities of 10.6 and 2.74 × 10⁵ m/s. With one relaxation time, the current's spin polarisation is 55%, in favour of the majority spin.", "The remaining notes are on the crystal's structure and ground state.", "The crystal lies 22 meV per atom above another structure of this formula, one from our own calculations in space group Pmma."]}, "run_times": {"this_property": ["r²SCAN single point with band energies, 3 runs (4 atoms, 7,290 k-points, spin-polarised): from 17 s (bands at 518 k-points) to 37 s (bands at 320 k-points) on 16 vCPUs (AMD EPYC), summing to 72 s.", "BoltzTraP2, band interpolation and Boltzmann transport, 2 runs (4 atoms, 12 bands): 25 s (518 irreducible k-points) and 28 s (182 irreducible k-points) on 4 vCPUs (Intel Xeon).", "Together these used 23 vCPU-minutes."]}}